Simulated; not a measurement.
{"formula": "Y5Ru3", "space_group": "C2/m", "property": "plasma frequency and Fermi velocity", "method": {"name": "r²SCAN", "program": "The DFT code and BoltzTraP2 26.3.1", "known_error": "In our tests on 28 metals, its plasma frequencies missed the measured ones by 13% in the median and were mostly too high, most of all in the magnets Fe and FeSn, at 1.7 and 2.6 times the measured."}, "notes": ["BoltzTraP2 interpolated the bands from 475 irreducible k-points. The sums over the Fermi surface are at 300 K, without spin–orbit coupling. The plasma frequency is Drude's, unscreened. All electrons are taken to have one mean free path λ, which isn't calculated. Correlations that make electrons heavier are left out."], "caution": "The crystal's structure or ground state is in some doubt; see the notes after the results.", "structure": {"cell": {"a": 6.425, "b": 16.268, "c": 7.417, "beta": 100.61}, "sites": [["Y", "4i", 0.2414, 0, 0.4569], ["Y", "8j", 0.1775, 0.3084, 0.7014], ["Y", "8j", 0.2156, 0.1126, 0.8624], ["Ru", "4g", 0, 0.2481, 0], ["Ru", "4h", 0, 0.1506, 0.5], ["Ru", "4i", 0.451, 0, 0.1591]], "relaxed_in": "r²SCAN", "starting_structure": "a calculated one from the Alexandria database"}, "values": {"plasma_frequency_eV": 2.03, "rms_fermi_velocity_1e5_m_per_s": 2.51, "resistivity_times_mean_free_path_1e-16_ohm_m2": 33.1, "lowest_plasma_frequency_eV": 1.56, "highest_plasma_frequency_eV": 2.42, "resistivity_times_mean_free_path_along_best_axis_1e-16_ohm_m2": 23.7, "resistivity_times_mean_free_path_along_worst_axis_1e-16_ohm_m2": 53.5}, "ground_state": {"method": "r²SCAN", "program": "dft", "energy_above_hull_meV_per_atom": 43, "magnetic_order": "none"}, "notes_on_the_results": {"notes": ["The plasma frequency is 2.42 eV at 20° from a, 2.03 at 20° from the normal to the ab plane and 1.56 along b, with a root mean square of 2.03. On their own k-mesh, these sums have 0.60 states per eV and atom at the Fermi level.", "The resistivity times λ is 23.7 × 10⁻¹⁶ Ω m² at 16° from a, 33.6 at 16° from the normal to the ab plane and 53.5 along b, with a harmonic mean of 33.1.", "The remaining notes are on the crystal's structure and ground state.", "Another structure of this formula, one built by analogy with a form of Sc₅Ru₃, in space group P6_3/mcm, lies 7 meV per atom below the crystal."]}, "run_times": {"this_property": ["r²SCAN single point with band energies, 5 runs (16 atoms, 144 k-points): from 21 s (bands at 178 k-points) to 66 s (bands at 475 k-points) on 16 vCPUs, summing to 3.8 min.", "BoltzTraP2, band interpolation and Boltzmann transport, 3 runs (16 atoms, 8 bands): from 3 s (77 irreducible k-points) to 4 s (475 irreducible k-points) on 4 vCPUs (AMD EPYC), summing to 10 s.", "Together these used 61 vCPU-minutes."]}}